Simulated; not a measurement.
{"reaction": "CrI → Cr + I", "what": "Loss of I from chromium monoiodide as a radical, in the gas", "about": "Each species is calculated as one uncharged molecule in vacuum, in its lowest form found, whatever its form in a real solid, liquid or vapour. Molecules are chosen to fill series, and some have never been made.", "series": ["Loss of I from MI as a radical, in the gas", "Loss of X from CrX as a radical, in the gas", "Loss of I from CrIₙ as a radical, in the gas"], "method": {"program": "The DFT code, in Gaussian basis sets, with all electrons and scalar relativity (X2C).", "structures": "Shapes, conformers and spins were searched with the learned potential OrbMol-v2. The lowest few of each spin were then relaxed in PBE0-D3(BJ), which also gave the harmonic vibrations. That used x2c-TZVPPall on C and H, and the energies' basis on other atoms.", "energies": "Single points on those structures, each with a search for lower electronic states, in x2c-TZVPPall (quadruple zeta from K on) with added diffuse functions, and with no counterpoise correction. Open shells are unrestricted, and so is a singlet where that lowers it. Each species has the spin that is lowest in ωB97M-V, which is the main method. ωB97M(2) is a double hybrid. Its second-order term can fail badly for a partly filled d shell, above all in the first row.", "CCSD(T)": "On restricted Hartree–Fock orbitals, in x2c-TZVPPall, plus MP2's change on going to x2c-QZVPPall with added diffuse functions. Hf to Hg instead have cc-pwCVTZ-PP and cc-pwCVQZ-PP, with core potentials. The valence is correlated, with any shells just under it, and the rest is frozen. It isn't extrapolated to a complete basis.", "thermal_terms": "An ideal gas at 1 bar, of rigid rotors with PBE0-D3(BJ)'s unscaled harmonic vibrations. The entropy of modes under about 100 cm⁻¹ is damped by Grimme's formula. Only one conformer counts, so entropies and free energies of floppy molecules are rough. All the methods share these terms, and the spin–orbit shift.", "charges_and_bond_orders": "Intrinsic charges and spin populations come from the DFT code's own form of intrinsic atomic orbitals, and bond orders are Wiberg–Mayer indices in similar orbitals.", "spin_orbit_coupling": "Its shift is that of self-consistent two-component PBE0, in a triple-zeta basis with spin–orbit core potentials on heavy atoms. A light degenerate radical has its first-order lowering instead, and a free F, Cl or Br atom has its hydride's shift plus that lowering (an atom's from the DFT code's built-in PBE atom)."}, "check_against_measurements": "On 30 measured transition metals' bond enthalpies (nearly all to F, Cl or methyl, and none of them to Zr or Hf), ωB97M-V is off by a mean of 18 kJ/mol (4.8%), and passes the marks that were set beforehand. Its changes between like molecules are 23% off, and 47 of the 49 clear ones have the right sign. The other methods' mean errors are PBE0-D3(BJ) 3.7%, r²SCAN-D4 6.2%, ωB97M(2) 5.3%, CCSD(T) 3.8% on 25. CCSD(T)'s leaves out 1 case with a free Cu atom or opposed spins, withheld by a rule made after this check showed that such values can be far off.", "check_of_the_search": "Of 139 random reactions that were searched again, with 2.5 times the effort and other random starts, 0 of 263 species and 2 of 32 saddles came out over 4 kJ/mol lower. The largest fall in a barrier was 41 kJ/mol (13%). The reaction enthalpies moved by a mean of 0.1 kJ/mol (0.04%). That leaves out 1 whose repeat hadn't ended.", "products_less_reactants": {"enthalpy_at_298_K_kJ_per_mol": {"ωB97M-V": 252.4, "PBE0-D3(BJ)": 249.7, "r²SCAN-D4": 248.7, "ωB97M(2)": 265.2, "CCSD(T)": 259.0}, "agreement": "The 5 values agree on its sign. They span 17 kJ/mol, or 7% of ωB97M-V's.", "its_parts_kJ_per_mol": {"ωB97M-V electronic energy": 283.0, "spin–orbit shift": -31.5, "PBE0-D3(BJ) zero-point energy": -1.5, "heating to 298 K": 2.4}, "PBE0-D3(BJ)_entropy_at_298_K_J_per_mol_K": 85, "ωB97M-V_Gibbs_energy_at_1_bar_kJ_per_mol": {"298 K": 227, "500 K": 210, "700 K": 192}, "D3(BJ)_dispersion's_part_of_PBE0's_value_kJ_per_mol": 4.6}, "the_broken_bond_in_PBE0-D3(BJ)": {"ligand": "I", "distances_Å": {"Cr–I": 2.542}, "bond_order": 0.79, "relaxed_force_constant_N_per_m": 135, "ligand's_intrinsic_charge_e": -0.54, "ligand's_Bader_charge_e": -0.6, "electronic_energy_to_part_the_unrelaxed_fragments_kJ_per_mol": 279, "their_relaxation_afterwards_kJ_per_mol": {"the rest": 0, "the ligand": 0}}, "ceilings_on_the_rate": {"method": "A rough ceiling, as no path was searched: the equilibrium constant, times the rate at which the two products would rejoin if every collision of hard spheres 5 Å across did so, and at most kT/h. A barrier to rejoining, a change of spin or the need to line up makes the real rate lower, perhaps by powers of ten. It's the forward rate alone, in the high-pressure limit, so a small molecule at a reactor's pressure can be far slower, and a surface far faster. The rates aren't checked against measurements, and an error of 10 kJ/mol changes one 8-fold at 300 °C. The methods share their entropies, whose error can be tenfold too, and isn't in the spread.", "200 °C": {"log10_of_the_rate_per_s": {"ωB97M-V": -13.6, "PBE0-D3(BJ)": -13.3, "r²SCAN-D4": -13.2, "ωB97M(2)": -15.0, "CCSD(T)": -14.3}, "spread_across_methods_in_powers_of_ten": 1.8, "in_ωB97M-V": {"set_by": "the products' parting", "ΔH_kJ_per_mol": 253, "log10_of_the_prefactor_of_exp(−ΔH/RT)_per_s": 14.3}}, "300 °C": {"log10_of_the_rate_per_s": {"ωB97M-V": -8.8, "PBE0-D3(BJ)": -8.5, "r²SCAN-D4": -8.4, "ωB97M(2)": -9.9, "CCSD(T)": -9.4}, "spread_across_methods_in_powers_of_ten": 1.5, "in_ωB97M-V": {"set_by": "the products' parting", "ΔH_kJ_per_mol": 254, "log10_of_the_prefactor_of_exp(−ΔH/RT)_per_s": 14.3}}, "400 °C": {"log10_of_the_rate_per_s": {"ωB97M-V": -5.4, "PBE0-D3(BJ)": -5.2, "r²SCAN-D4": -5.1, "ωB97M(2)": -6.4, "CCSD(T)": -5.9}, "spread_across_methods_in_powers_of_ten": 1.3, "in_ωB97M-V": {"set_by": "the products' parting", "ΔH_kJ_per_mol": 254, "log10_of_the_prefactor_of_exp(−ΔH/RT)_per_s": 14.3}}}, "species": [{"species": "CrI", "name": "chromium monoiodide", "formula": "CrI", "spin": "sextet", "⟨S²⟩_in_ωB97M-V": 8.762, "spins_tried": ["doublet", "quartet", "sextet"], "starts_relaxed": {"by the learned potential": 22, "by DFT, until clearly higher": 3}, "in_PBE0-D3(BJ)": {"bonds_to_the_centre": [{"ligand": "I", "count": 1, "distances_Å": {"Cr–I": 2.542}, "bond_order": 0.79, "relaxed_force_constant_N_per_m": 135, "ligand's_intrinsic_charge_e": -0.54}], "centre's_charge_e": {"intrinsic": 0.54, "Bader": 0.6}, "centre's_intrinsic_spin_population": 5.09, "dipole_moment_D": 5.55, "highest_filled_level_eV": -6.16, "orbital_gap_eV": 3.31, "zero_point_energy_kJ_per_mol": 1.5, "entropy_at_298_K_J_per_mol_K": 270, "strongest_harmonic_infrared_bands_[cm⁻¹,km/mol]": [[249, 17]], "atoms_Å": "Cr 0.000 0.000 0.000; I -0.036 0.905 2.376"}}, {"species": "Cr", "name": "chromium atom", "formula": "Cr", "spin": "septet", "⟨S²⟩_in_ωB97M-V": 12.0, "spins_tried": ["singlet", "triplet", "quintet", "septet"], "in_PBE0-D3(BJ)": {"centre's_intrinsic_spin_population": 6.0, "dipole_moment_D": 0.0, "highest_filled_level_eV": -4.94, "orbital_gap_eV": 4.27, "zero_point_energy_kJ_per_mol": 0.0, "entropy_at_298_K_J_per_mol_K": 174, "atoms_Å": "Cr 0.000 0.000 0.000"}}, {"species": "I", "name": "iodine atom", "formula": "I", "smiles": "[I]", "spin": "doublet", "⟨S²⟩_in_ωB97M-V": 0.753}], "run_times": ["search over shapes, conformers and spins, with the learned potential OrbMol-v2 (2 atoms): 8 s on 4 vCPUs (Intel Xeon).", "PBE0-D3(BJ) relaxations and vibrations, in the DFT code, 3 runs (1 to 2 atoms): 6 to 202 s each on 4 vCPUs (AMD EPYC).", "single points in four functionals, with PBE0's charges and bond orders, in the DFT code, 3 runs (1 to 2 atoms): 7 to 118 s each on 4 vCPUs (AMD EPYC).", "PBE0 single points without and with spin–orbit coupling, in the DFT code, 3 runs (1 to 2 atoms): 4 to 44 s each on 4 vCPUs (AMD EPYC).", "CCSD(T) in a triple-zeta basis, and MP2 in a quadruple-zeta one, in the DFT code, 3 runs (1 to 2 atoms): 5 to 105 s each on 4 vCPUs (AMD EPYC).", "PBE0-D3(BJ) single points of the two unrelaxed fragments, in the DFT code (1 atoms): 10 s on 4 vCPUs (AMD EPYC)."]}